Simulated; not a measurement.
{"formula": "MnV2Br6", "space_group": "C2/m", "property": "refractive index and optical absorption", "method": {"name": "r²SCAN+U+rVV10 by independent particles, moved to HSE06's gap, without excitons, local fields, phonons or spin–orbit coupling", "program": "dft", "known_error": "We have no test on magnets, and in our tests on 54 other crystals with direct gaps over 1.2 eV, it missed the refractive index measured below the gap by 3% on average."}, "notes": ["In a magnet one shift for all transitions is crude, and those within an ion's own shell, which colour many such crystals, are missing. Local fields would lower the index and the absorption most for light polarised perpendicular to its layers. In our tests on four layered semiconductors, that index less the one within the layers was 0.2 to 0.6 too high, so a large birefringence may be half the real one, and a small one many times too small or of the wrong sign.", "The onsets share the error of HSE06's gap. In our tests on 44 magnetic insulators of 3d metals, HSE06 missed the measured gap, mostly an edge of absorption, by 0.7 eV on average, and was usually too wide.", "The remaining notes are on the crystal's structure and ground state.", "In our tests on five chlorides and bromides, the gap in r²SCAN with a U was up to 1.5 eV too narrow.", "r²SCAN+U+rVV10 can choose the wrong magnetic order, or give one to a crystal that really has none."], "values": {"refractive_index_at_long_wavelengths": 1.97, "electronic_permittivity": 3.9, "refractive_index_at_589_nm": 2.02, "refractive_index_at_589_nm_by_polarisation": {"at 27° from a": 1.97, "along b": 2.05, "at 43° from c": 2.05}, "birefringence_at_long_wavelengths": 0.064, "birefringence_at_589_nm": 0.074, "abbe_number": 28, "onset_of_direct_absorption_at_1_per_μm_eV": 3.88, "onset_above_band_gap_eV": 0.3, "onset_of_direct_absorption_at_10_per_μm_eV": 5.5, "direct_absorption_at_589_nm_per_μm": 0, "efficiency_of_an_ideal_solar_cell_0.5_μm_thick_by_direct_absorption_percent": 0.2}, "structure": {"cell": {"a": 14.03, "b": 3.826, "c": 9.072, "beta": 105.92}, "sites": [["Mn", "2a", 0, 0, 0], ["V", "4i", 0.3322, 0, 0.6649], ["Br", "4i", 0.0328, 0, 0.3064], ["Br", "4i", 0.3025, 0, 0.364], ["Br", "4i", 0.3614, 0, 0.9665]], "relaxed_in": "r²SCAN+U+rVV10 (U = 1.7 eV on Mn and 1 eV on V)", "starting_structure": "a calculated one from the Alexandria database"}, "ground_state": {"method": "r²SCAN+U+rVV10", "program": "dft", "energy_above_hull_meV_per_atom": 0, "magnetic_order": "antiferromagnetic"}, "notes_on_the_results": {"notes": ["Every transition is moved up by 0.76 eV, which makes the least direct gap 3.64 eV, as in HSE06. The band gap in HSE06 is 3.58 eV, and without phonons nothing is absorbed between the two.", "The transition across r²SCAN+U+rVV10's least direct gap is weak: its Kane energy 2|p|²/m is 0.01 eV, as a mean over polarisations. The first transition at that point whose mean Kane energy is 1 eV or more lies 2.09 eV higher.", "Some polarisation reaches 1 per μm at 3.87 eV, and at 4.02 eV all of them do, a spread of 0.15 eV. The first polarisation lies along b and the last at 13° from c, 90° apart.", "Up to 11 eV, the mean ε₂, smoothed by 0.1 eV, has peaks of 0.66 at 4.4 eV, 6.0 at 7.4 eV and 5.7 at 10.0 eV."]}, "run_times": {"this_property": ["HSE06 single point with band energies (18 atoms, 24 k-points, bands at 5 k-points, spin-polarised): 91 s on 16 vCPUs (Intel Xeon).", "r²SCAN+U+rVV10 single point with independent-particle optics (18 atoms, 90 k-points, 198 bands, k·p interpolation between the k-points, spin-polarised): 3.1 min on 16 vCPUs (AMD EPYC).", "r²SCAN+U+rVV10 single point with independent-particle optics (18 atoms, 90 k-points, 1 k-point for the optics, 67 empty bands, spin-polarised): 49 s on 16 vCPUs (Intel Xeon).", "Together these used 86 vCPU-minutes."]}}